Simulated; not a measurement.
{"formula": "La4YSc3Se8", "space_group": "R-3m", "property": "orbital make-up of the electronic states", "method": {"name": "r²SCAN, with Löwdin's projections of the states", "program": "our DFT code", "known_error": "In our tests on 61 crystals, our DFT code and VASP agreed within 0.05 eV on a centre and 1 point on a share nine times in ten, but another choice of orbitals often changes a share by 10 to 60% of itself, and typically moves a centre by 0.1 eV, or by 0.3 for an early metal's d and 0.7 for a metal's p."}, "notes": ["Our DFT code projects the states on free atoms' orbitals, made orthogonal by Löwdin's method, and our own script averages over energy, so counts and shares are approximate.", "A shell's centre is the mean energy of the middle 80% of its filled states, over all its element's atoms, and its marks are the means around their 10% and 90% points. Its count includes its share of the bonds, so a formally empty shell has one too.", "Energies are from the Fermi level, and states are counted down to −12 eV, or −17 for La 5d, Y 4d, Sc 3d and Se 4p. A shell may have gaps between its marks, so its centre is a mean and needn't be a level. Weight in a distant band can pull a mark far out, and the centre too.", "Densities of states are of both spins, and are converged to about 5%, except beside narrow peaks and in dips. Those at the Fermi level are averaged over about 0.1 eV, so beside a steep edge they take in its tail.", "The rest of the states lies in shells that aren't named, such as most elements' outer s, or in no orbital, as between the atoms. Most metals' empty p shells aren't projected on, so their neighbours' counts and shares take in part of that weight.", "The d shells of La, Y and Sc are wide enough to take in part of the neighbours' states, so their weight in the filled states and at the Fermi level can be too high.", "The f shell of La is empty in the free atom, so its count is mixed in from other states, and its weight in the filled states and at the Fermi level depends much on the projection.", "These states are calculated without spin–orbit coupling, which would split Se 4p."], "structure": {"cell": {"a": 8.124, "c": 20.73}, "sites": [["La", "3a", 0, 0, 0], ["La", "9e", 0.5, 0, 0], ["Y", "3b", 0, 0, 0.5], ["Sc", "9d", 0.5, 0, 0.5], ["Se", "6c", 0, 0, 0.2385], ["Se", "18h", 0.1628, 0.8372, 0.0934]], "relaxed_in": "r²SCAN", "starting_structure": "a calculated one from the Alexandria database"}, "values": {"filled_shells": {"La 5d": {"electrons_per_atom": 2.2, "centre_eV": null, "lower_mark_eV": null, "upper_mark_eV": -0.3}, "La 4f": {"electrons_per_atom": 0.2, "centre_eV": -2.24, "lower_mark_eV": -5.1, "upper_mark_eV": -0.1}, "Y 4d": {"electrons_per_atom": 2.1, "centre_eV": null, "lower_mark_eV": null, "upper_mark_eV": -0.4}, "Sc 3d": {"electrons_per_atom": 1.8, "centre_eV": -3.14, "lower_mark_eV": null, "upper_mark_eV": -0.2}, "Se 4p": {"electrons_per_atom": 4.6, "centre_eV": -4.79, "lower_mark_eV": -6.0, "upper_mark_eV": -3.9}}, "states_at_the_fermi_level_per_eV_per_atom": 0.54, "mean_states_per_eV_per_atom_in_ranges_from_the_fermi_level": {"−1.5 to 0 eV": 0.32, "−0.3 to 0 eV": 0.5, "0 to 0.3 eV": 0.69, "0 to 1.5 eV": 1.4}, "shares_at_the_fermi_level_percent": {"La 5d": 37, "Sc 3d": 34, "La 4f": 10, "Y 4d": 7, "Se 4p": 6, "the rest": 7}, "states_at_the_fermi_level_per_eV_per_atom_of_its_element": {"La 5d": 0.8, "La 4f": 0.21, "Y 4d": 0.58, "Sc 3d": 0.98, "Se 4p": 0.066}}, "ground_state": {"method": "r²SCAN", "program": "our DFT code", "energy_above_hull_meV_per_atom": 37, "magnetic_order": "none"}, "notes_on_the_results": {"notes": ["Part of La 5d lies far down, among the s bands, which pull its lower mark down to −9.8 eV, and can pull its centre too, which comes out at −3.26 eV, so neither is given as a value.", "Part of Y 4d lies far down, among the s bands, which pull its lower mark down to −11.1 eV, and can pull its centre too, which comes out at −4.08 eV, so neither is given as a value.", "Part of Sc 3d lies far down, among the s bands, which pull its lower mark down to −8.1 eV, so that isn't given as a value.", "Within 1.5 eV of the Fermi level the density of states, per eV and atom and averaged over about 0.1 eV, is highest (4.04) at the upper end of that range. Within 1.5 eV of the Fermi level it is lowest (0.12) at the lower end of that range."]}, "run_times": {"this_property": ["Our DFT code, r²SCAN single point with density of states (16 atoms, 6×6×6 k-mesh, 10×10×10 k-mesh for the density of states): 1.7 min on 16 vCPUs (Intel Xeon)."]}}